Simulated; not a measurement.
{"material": "amorphous Ge₂₆Se₄₀Te₃₄", "nominal_atomic_percent": {"Ge": 26.0, "Se": 40.0, "Te": 34.0}, "how_its_cells_were_made": "A learned potential (a NEP) cooled 6 melts of about 100 atoms (starting temperature 1200 K) at 0.7 K/ps, under 0.3 GPa, and another, PET-MAD, annealed them. VASP, in r²SCAN+rVV10 without spin, then relaxed each glass's atoms and volume at 0 K. The melts were cooled under a load, which was chosen to bring six trial glasses near their measured densities. So fast a quench leaves more disorder than a real glass has, and the composition may really crystallise or unmix.", "cell": "Number 2 of 6. One cell's values scatter about the glass's.", "atoms_in_the_cell": {"Ge": 26, "Se": 40, "Te": 34}, "structure": {"method": "A learned potential's quench, last relaxed in r²SCAN+rVV10 by our DFT code.", "cubic_cell_side_angstrom": 14.918, "positions_angstrom": {"Ge": [[1.0, 0.79, 8.77], [2.37, 2.93, 1.44], [14.48, 9.7, 2.83], [4.25, 6.54, 11.75], [8.22, 1.52, 5.28], [8.94, 7.98, 6.26], [3.05, 5.55, 3.83], [4.65, 8.48, 2.72], [6.57, 9.82, 5.02], [10.17, 9.67, 9.29], [10.98, 13.13, 9.82], [0.44, 0.05, 11.1], [6.3, 13.54, 5.97], [12.98, 14.15, 12.75], [14.49, 12.64, 0.84], [0.04, 7.03, 5.09], [11.31, 2.62, 1.59], [2.02, 0.3, 14.58], [12.52, 14.09, 7.38], [1.7, 6.37, 2.01], [6.34, 4.53, 12.78], [3.23, 13.18, 7.54], [13.28, 7.56, 10.83], [2.27, 8.57, 10.44], [11.5, 10.55, 1.04], [10.99, 0.6, 4.47]], "Se": [[11.41, 13.41, 5.4], [14.91, 9.37, 5.27], [13.07, 14.45, 0.19], [12.83, 12.14, 8.7], [14.41, 6.27, 2.86], [11.89, 9.5, 3.17], [13.54, 10.75, 14.66], [7.08, 9.13, 7.28], [2.19, 4.95, 0.18], [0.5, 1.53, 1.0], [3.98, 1.4, 0.54], [7.76, 0.11, 7.11], [14.01, 7.38, 13.06], [2.35, 7.64, 12.64], [1.88, 12.9, 0.14], [11.05, 0.37, 8.82], [4.59, 14.86, 4.9], [2.8, 3.19, 3.74], [2.39, 0.8, 12.26], [4.2, 4.16, 11.82], [4.23, 9.76, 4.67], [13.47, 1.33, 11.76], [10.34, 12.5, 1.77], [4.21, 7.47, 9.56], [5.39, 12.25, 7.76], [10.83, 13.31, 12.19], [10.36, 2.46, 5.85], [14.37, 12.24, 3.14], [8.92, 0.35, 3.3], [2.84, 13.33, 5.19], [1.52, 11.88, 8.56], [5.25, 6.22, 3.32], [6.39, 2.83, 4.56], [14.7, 12.81, 11.87], [9.07, 11.83, 9.2], [12.74, 1.42, 3.12], [2.17, 6.24, 5.9], [3.35, 0.43, 8.5], [6.67, 3.56, 0.03], [6.22, 6.9, 13.08]], "Te": [[5.83, 0.09, 13.25], [9.55, 4.17, 2.88], [11.16, 9.17, 6.93], [6.15, 5.75, 7.29], [8.63, 12.4, 14.73], [0.65, 3.37, 8.87], [12.86, 3.88, 14.87], [10.72, 3.22, 13.09], [6.92, 10.63, 12.2], [7.7, 12.07, 4.41], [14.84, 14.82, 6.55], [11.77, 5.53, 10.15], [6.56, 9.54, 1.28], [11.98, 9.79, 11.13], [0.27, 7.68, 9.03], [11.93, 7.07, 14.76], [4.91, 10.0, 13.91], [14.07, 3.38, 6.49], [6.53, 13.73, 0.87], [8.27, 8.2, 3.73], [8.25, 8.04, 9.98], [8.05, 3.45, 11.06], [5.33, 3.18, 6.85], [13.08, 5.93, 6.58], [9.8, 1.26, 14.85], [7.21, 13.43, 11.53], [9.77, 6.52, 11.73], [2.7, 11.14, 10.71], [8.9, 5.47, 7.03], [6.25, 1.46, 10.51], [2.44, 8.77, 1.39], [8.45, 5.37, 0.68], [11.01, 6.93, 2.91], [10.03, 9.13, 14.42]]}}, "density": {"method": "The volume that VASP's r²SCAN+rVV10 gave after the learned potential's quench.", "known_error": "It was about 4% under the measured density in 32 chalcogenide glasses and films.", "g_per_cm3": 4.69}, "thermal_conductivity": {"method": "Calculated by the harmonic theory of Allen and Feldman, in r²SCAN+rVV10 without spin, by our plane-wave PAW DFT code. That relaxed the cell's atoms again at its volume, to 0.003 eV/Å, and found its force constants by perturbation theory, at 300 eV and Γ. They were interpolated to 4×4×4 wavevectors. The long-ranged forces of the Born charges are left out in this cell, where the filled and empty levels at that k-point, which may be a defect's, lie within 0.5 eV, and the levels there are smeared by 0.05 eV. A mode's diffusivity sums its couplings to the others by the heat flux, and we gave that sum's delta function a Gaussian's standard deviation of 0.33 meV, which is four spacings of the lower half of the modes. The modes have Bose–Einstein statistics, and the structure is frozen at every temperature. Anharmonicity, the long free paths of sound waves, any electrons' heat and a film's interfaces are left out.", "known_error": "It usually reads low, and it failed its check on changes. For about 35 chalcogenide glasses and films at room temperature, it gave a median of about 0.75 of the measured value, and 0.6 to 1.15 for eight in ten. Most bulk selenides read about 0.7, as did Ge₂Sb₂Te₅, the best-measured film, while one laboratory's films and two Te-rich glasses mostly read high. It followed the changes among bulk Ge–Ga–Se glasses, but among like tellurides it did worse than assuming none. Other temperatures are unchecked, and many such glasses soften or crystallise below 600 K.", "at_300_k_w_per_m_k": 0.128, "along_x_y_and_z_at_300_k_w_per_m_k": [0.128, 0.137, 0.12], "by_temperature_w_per_m_k": {"100 K": 0.119, "150 K": 0.124, "200 K": 0.126, "250 K": 0.127, "300 K": 0.128, "400 K": 0.129, "500 K": 0.129, "600 K": 0.129}}, "run_times": ["r²SCAN+rVV10 relaxation, perturbation theory and Allen–Feldman sums in our DFT code (100 atoms): 2,742 s on 16 vCPUs (AMD EPYC)."]}